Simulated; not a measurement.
{"formula": "ScFe4Ru", "space_group": "F-43m", "property": "magnetic moments under pressure", "method": {"name": "r²SCAN, from cells of slightly less and more volume with the shape and atoms relaxed, at 0 K", "program": "dft", "known_error": "In our tests of r²SCAN on three strongly magnetic metals, the net moment's fall with pressure was within 12% of the measured one in two of them, but three times too small in YFe₂, and in 29 crystals whose d ln m/d ln V was 1 or more, another meta-GGA found no magnetic order in half, and typically differed by a factor of two in the rest."}, "notes": ["The remaining notes are on the crystal's structure and ground state.", "r²SCAN puts the magnetic metals Cr, Fe and Co too low in energy beside many of their compounds, so one that has been made can seem unstable, most of all where that element is among its competing phases.", "r²SCAN can give a metal moments that are too large, or that the real one lacks, and can choose the wrong order."], "caution": "The crystal's structure or ground state is in some doubt; see the notes after the results.", "values": {"log_moment_slope_with_log_volume": 0.55, "hydrostatic_bulk_modulus_GPa": 173}, "structure": {"cell": {"a": 6.89}, "sites": [["Sc", "4a", 0, 0, 0], ["Fe", "16e", 0.6251, 0.6251, 0.6251], ["Ru", "4c", 0.25, 0.25, 0.25]], "relaxed_in": "r²SCAN", "starting_structure": "a calculated one from the Alexandria database"}, "ground_state": {"method": "r²SCAN", "program": "dft", "energy_above_hull_meV_per_atom": 88, "magnetic_order": "ferromagnetic"}, "notes_on_the_results": {"notes": ["With 2% less and more volume (steps of 0.02 in ln V), and the shape and atoms relaxed, in the same magnetic order, the pressure changes by +3.60 and −3.31 GPa, which is a bulk modulus of 173 GPa.", "The integral of the spin density's size, which is 2.30 μB per atom, changes by −1.12% when squeezed and by +1.10% when stretched, so d ln m/d ln V is 0.55. The net moment changes by −0.020 and +0.012 μB per formula unit.", "The remaining notes are on the crystal's structure and ground state.", "The ground state leaves out spin–orbit coupling, which is strong on Ru, and can change or remove the moments, and with them the order and any gap."]}, "run_times": {"this_property": ["r²SCAN relaxation in a fixed cell, 3 runs (6 atoms, 10×10×10 k-mesh, spin-polarised): from 5 s (1 step) to 12 s (3 steps) on 16 vCPUs (Intel Xeon), summing to 24 s."]}}